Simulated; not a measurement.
{"material": "amorphous Ge₄₁Si₂₅Se₂₉S₅", "nominal_atomic_percent": {"Ge": 41.0, "S": 5.0, "Se": 29.0, "Si": 25.0}, "how_its_cells_were_made": "A learned potential (a NEP) cooled 6 melts of about 100 atoms (starting temperature 1200 K) at 0.7 K/ps, under 0.3 GPa, and another, PET-MAD, annealed them. VASP, in r²SCAN+rVV10 without spin, then relaxed each glass's atoms and volume at 0 K. The melts were cooled under a load, which was chosen to bring six trial glasses near their measured densities. So fast a quench leaves more disorder than a real glass has, and the composition may really crystallise or unmix.", "cell": "Number 4 of 6. One cell's values scatter about the glass's.", "atoms_in_the_cell": {"Ge": 41, "S": 5, "Se": 29, "Si": 25}, "structure": {"method": "A learned potential's quench, last relaxed in r²SCAN+rVV10 by our DFT code.", "cubic_cell_side_angstrom": 13.437, "positions_angstrom": {"Ge": [[7.75, 0.39, 9.09], [0.59, 12.8, 4.36], [6.57, 10.37, 4.16], [9.24, 1.27, 1.63], [5.41, 10.06, 1.98], [10.6, 4.23, 5.1], [4.25, 2.57, 9.97], [2.6, 3.46, 11.51], [3.37, 11.36, 1.4], [8.59, 11.76, 10.53], [8.04, 8.39, 4.94], [10.42, 11.08, 3.06], [4.16, 7.44, 11.11], [12.86, 0.8, 2.67], [3.47, 13.09, 12.99], [6.14, 8.93, 11.41], [4.78, 4.51, 8.56], [7.57, 12.0, 12.87], [11.67, 5.0, 0.59], [1.26, 0.98, 6.59], [5.36, 10.95, 10.24], [6.67, 4.81, 11.72], [2.35, 9.03, 11.71], [5.87, 10.35, 7.84], [11.91, 11.58, 4.94], [3.26, 2.12, 0.0], [12.75, 2.72, 1.02], [8.59, 6.21, 12.31], [9.36, 2.64, 13.08], [4.31, 5.26, 12.14], [4.28, 2.99, 6.68], [8.51, 7.83, 0.69], [1.69, 3.1, 1.6], [10.45, 4.59, 11.89], [10.97, 5.81, 2.93], [6.93, 9.73, 0.16], [1.16, 5.64, 11.08], [4.35, 5.52, 1.15], [1.93, 9.5, 0.67], [2.11, 5.49, 2.25], [2.18, 3.08, 5.36]], "S": [[4.68, 7.71, 2.15], [5.85, 4.12, 2.11], [3.62, 12.5, 5.31], [5.67, 0.63, 2.06], [6.04, 7.18, 5.56]], "Se": [[13.07, 8.48, 6.82], [2.44, 10.31, 8.21], [10.73, 8.44, 0.03], [0.19, 8.59, 10.71], [11.04, 13.02, 1.62], [10.16, 9.11, 10.24], [9.56, 7.01, 7.34], [3.59, 1.13, 8.12], [10.8, 12.42, 11.52], [12.88, 1.81, 12.22], [7.13, 4.69, 9.17], [12.33, 7.8, 3.42], [8.27, 10.72, 7.26], [12.11, 2.02, 4.74], [2.01, 6.54, 8.01], [8.58, 6.63, 2.81], [12.65, 5.01, 6.3], [0.37, 6.07, 0.06], [1.88, 12.73, 11.16], [2.61, 1.81, 3.37], [8.71, 2.26, 3.71], [2.11, 5.36, 4.65], [9.9, 3.38, 8.07], [12.52, 11.82, 8.59], [2.41, 9.23, 4.36], [13.22, 1.91, 8.54], [6.37, 2.36, 5.79], [13.31, 10.67, 0.98], [12.39, 5.49, 9.86]], "Si": [[2.52, 7.96, 2.42], [8.22, 7.9, 10.67], [8.21, 11.95, 3.43], [5.53, 2.41, 0.81], [10.66, 1.22, 11.63], [7.54, 13.11, 1.52], [5.81, 7.9, 7.53], [5.58, 11.81, 5.89], [12.1, 3.97, 8.2], [2.98, 10.89, 10.37], [6.97, 0.31, 6.65], [9.88, 1.45, 9.38], [2.52, 11.47, 3.68], [7.66, 6.95, 8.64], [4.13, 6.82, 8.78], [1.04, 8.55, 8.58], [11.65, 9.35, 1.87], [10.94, 0.21, 5.71], [9.88, 9.24, 7.96], [5.58, 12.77, 11.79], [11.76, 10.35, 7.0], [8.7, 0.28, 4.97], [6.17, 1.3, 10.67], [7.06, 2.54, 12.43], [11.45, 0.37, 8.02]]}}, "density": {"method": "The volume that VASP's r²SCAN+rVV10 gave after the learned potential's quench.", "known_error": "It was about 4% under the measured density in 32 chalcogenide glasses and films.", "g_per_cm3": 4.2}, "thermal_conductivity": {"method": "Calculated by the harmonic theory of Allen and Feldman, in r²SCAN+rVV10 without spin, by our plane-wave PAW DFT code. That relaxed the cell's atoms again at its volume, to 0.003 eV/Å, and found its force constants by perturbation theory, at 300 eV and Γ. They were interpolated to 4×4×4 wavevectors, with the long-ranged forces of the Born charges. A mode's diffusivity sums its couplings to the others by the heat flux, and we gave that sum's delta function a Gaussian's standard deviation of 0.58 meV, which is four spacings of the lower half of the modes. The modes have Bose–Einstein statistics, and the structure is frozen at every temperature. Anharmonicity, the long free paths of sound waves, any electrons' heat and a film's interfaces are left out.", "known_error": "It usually reads low, and it failed its check on changes. For about 35 chalcogenide glasses and films at room temperature, it gave a median of about 0.75 of the measured value, and 0.6 to 1.15 for eight in ten. Most bulk selenides read about 0.7, as did Ge₂Sb₂Te₅, the best-measured film, while one laboratory's films and two Te-rich glasses mostly read high. It followed the changes among bulk Ge–Ga–Se glasses, but among like tellurides it did worse than assuming none. Other temperatures are unchecked, and many such glasses soften or crystallise below 600 K.", "at_300_k_w_per_m_k": 0.257, "along_x_y_and_z_at_300_k_w_per_m_k": [0.245, 0.252, 0.273], "by_temperature_w_per_m_k": {"100 K": 0.213, "150 K": 0.237, "200 K": 0.248, "250 K": 0.254, "300 K": 0.257, "400 K": 0.26, "500 K": 0.262, "600 K": 0.263}}, "dielectric_response": {"method": "Perturbation theory in r²SCAN+rVV10 by our DFT code, on one shifted k-point, with the ions' part from the harmonic modes at Γ. One soft mode can dominate that part in a cell.", "known_error": "These weren't checked against measurements, and defect levels in a quenched cell's gap can inflate them. In 99 chalcogenide cells the electronic constant was a median 6% above that of a method in VASP, and the static one 9%. In this cell, the program warned that the k-points may be too few for this response.", "electronic_dielectric_constant": 13.9, "static_dielectric_constant": 20.3, "mean_born_charges_e": {"Ge": 0.85, "S": -2.03, "Se": -1.93, "Si": 1.26}}, "run_times": ["r²SCAN+rVV10 relaxation, perturbation theory with a field and Allen–Feldman sums in our DFT code (100 atoms): 814 s on 16 vCPUs (AMD EPYC)."]}